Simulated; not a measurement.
{"series": "Exchange of hydroxide, oxide or water for C₅H₈O₂, to give Ti(IV) with 1 × acetylacetonate, at a net charge of q", "what_changes": "the net charge q, by protons", "about": "These values are gathered from the members' own records, and the series may have further members that aren't given here. A pair of members is compared in the methods that have both. The methods disagree on it if two put it in opposite orders, each by more than any stated margin, and it's otherwise too close to tell if one is within that margin. Signs are counted likewise. A percentage is null where the mean size is within the margin. Agreement between methods doesn't show that they're right.", "quantities": [{"quantity": "log₁₀ K of exchange, with 12 outer waters", "methods_and_checks": ["Single points in def2-TZVPD and SMD water, with any CCSD(T) in a local approximation (DLPNO) and near its basis limit, on B3LYP-D4's structures and vibrations of the lowest forms that a learned potential proposed, at 25 °C. Any CCSD(T) has ωB97M-V's outer waters. All methods share their arrangements, which scatter by about 6 kJ/mol a solute, so small differences between members may be chance. We found too few measured constants of this sort to check it. As a rough guide, this is the check of our binding constants. Against 553 binding constants that were measured, or follow from measured constants, ωB97M-V's values with 12 outer waters were 2.5 powers of ten off on average (50% of their mean size), with a mean error of +1.8.", "The local approximation can err more for a metal's oxo ions than for other species. On seven such reactions it was within 0.04 eV of canonical CCSD(T) for four, and off by 1.0, 2.2 and 2.3 powers of ten for the rest, the last being for HMnO₄'s pKa with no outer waters, which it puts at −2.0 against the canonical −4.3 (about 50% off)."], "members": [{"member": "q = +2", "note": "[TiO(H₂O)₅]²⁺ + C₅H₈O₂ ⇌ [Ti(C₅H₇O₂)(OH)(H₂O)₃]²⁺ + 2 H₂O.", "ωB97M-V": 3.9, "PBE0-D3(BJ)": 6.9, "r²SCAN-D4": 9.6}, {"member": "q = 0", "note": "[Ti(OH)₄(H₂O)₂] + C₅H₈O₂ ⇌ [Ti(C₅H₇O₂)(OH)₃(H₂O)] + 2 H₂O.", "ωB97M-V": 7.8, "PBE0-D3(BJ)": 10.2, "r²SCAN-D4": 10.4, "CCSD(T)": 7.6}]}, {"quantity": "log₁₀ K of exchange, with no outer waters", "methods_and_checks": ["Single points in def2-TZVPD and SMD water, with any CCSD(T) in a local approximation (DLPNO) and near its basis limit, on B3LYP-D4's structures and vibrations of the lowest forms that a learned potential proposed, at 25 °C. Each species' form was chosen by ωB97M-V, allowing for outer waters, and so needn't be its lowest without them, or in another method. We found too few measured constants of this sort to check it. As a rough guide, this is the check of our binding constants. Against 553 binding constants that were measured, or follow from measured constants, ωB97M-V's values with no outer waters were 9.3 powers of ten off on average (185% of their mean size), with a mean error of +9.3.", "The local approximation can err more for a metal's oxo ions than for other species. On seven such reactions it was within 0.04 eV of canonical CCSD(T) for four, and off by 1.0, 2.2 and 2.3 powers of ten for the rest, the last being for HMnO₄'s pKa with no outer waters, which it puts at −2.0 against the canonical −4.3 (about 50% off)."], "members": [{"member": "q = +2", "note": "[TiO(H₂O)₅]²⁺ + C₅H₈O₂ ⇌ [Ti(C₅H₇O₂)(OH)(H₂O)₃]²⁺ + 2 H₂O.", "ωB97M-V": 1.8, "PBE0-D3(BJ)": 5.6, "r²SCAN-D4": 7.6, "LC-ωPBE-D3(BJ)": 0.2}, {"member": "q = 0", "note": "[Ti(OH)₄(H₂O)₂] + C₅H₈O₂ ⇌ [Ti(C₅H₇O₂)(OH)₃(H₂O)] + 2 H₂O.", "ωB97M-V": 8.3, "PBE0-D3(BJ)": 10.5, "r²SCAN-D4": 10.9, "LC-ωPBE-D3(BJ)": 7.8, "CCSD(T)": 8.1}]}, {"quantity": "the product's shortest bond from the centre to that ligand, in Å", "methods_and_checks": ["B3LYP-D4 in C-PCM water, with no outer waters. Each species' form was chosen by ωB97M-V, allowing for outer waters, and so needn't be its lowest without them, or in another method."], "members": [{"member": "q = +2", "note": "In [Ti(C₅H₇O₂)(OH)(H₂O)₃]²⁺.", "B3LYP-D4": 1.907}, {"member": "q = 0", "note": "In [Ti(C₅H₇O₂)(OH)₃(H₂O)].", "B3LYP-D4": 2.041}]}]}